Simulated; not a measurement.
{"formula": "BaZnMn2F8", "space_group": "P2/m", "property": "magnetic ordering temperature, exchange couplings and magnons", "method": {"name": "r²SCAN+U (U = 1.7 eV on Mn) fit to collinear orders' energies, with a classical Monte Carlo", "program": "The DFT code and UppASD 6.0.2", "known_error": "On oxides and fluorides with a U it was mostly too low, and came within a quarter of the measured ordering temperature for 7 of 9 in our first test but only 1 of 11 in a second, where it gave 0.1 to 2 times the measured one, and it was far too high for a ferromagnetic iodide."}, "notes": ["These values belong to the calculated collinear order, which may well not be the real one, and another order would have others.", "The couplings are from the energies of collinear orders, with the relaxed crystal held. 20 runs were made, in cells of up to 24 atoms. The k-meshes have 30 to 60 points.", "The model leaves out anisotropy, which can hold a collinear order against a small gain.", "The Curie–Weiss temperature is much rougher than an ordering temperature, and can have the wrong sign where couplings compete.", "A coupling's neighbours are the number of such pairs that an atom of its first site has, on average.", "With the same couplings, quantum spins S would have mean-field and Curie–Weiss temperatures (S + 1)/S times as large as these classical ones.", "With a U the couplings and magnons may still be too strong. Classical spins order too low, which can hide that in the temperature.", "The remaining notes are on the crystal's structure and ground state.", "In our tests on five chlorides and bromides, the gap in r²SCAN with a U was up to 1.5 eV too narrow. We have tested no fluoride, whose gap may be several eV too narrow.", "r²SCAN+U can choose the wrong magnetic order, or give one to a crystal that really has none."], "caution": "Some of these results are doubtful; see the notes after them.", "structure": {"cell": {"a": 4.843, "b": 7.019, "c": 5.118, "beta": 92.03}, "sites": [["Ba", "1a", 0, 0, 0], ["Zn", "1b", 0, 0.5, 0], ["Mn", "2l", 0.5, 0.2702, 0.5], ["F", "2m", 0.4235, 0, 0.722], ["F", "2n", 0.3256, 0.5, 0.7278], ["F", "4o", 0.1665, 0.2987, 0.238]], "relaxed_in": "r²SCAN+U (U = 1.7 eV on Mn)", "starting_structure": "a calculated one from the Alexandria database"}, "values": {"neel_temperature_K": null, "mean_field_temperature_K": null, "curie_weiss_temperature_K": -20, "model_keeps_the_order": false, "magnon_bandwidth_meV": null, "mean_spins_with_what_they_induce_μB": {"Mn": 5.0}, "chief_couplings": [{"pair": "Mn–Mn", "distance_Å": 3.23, "neighbours": 1, "spins": "opposed", "J_meV": -0.71}, {"pair": "Mn–Mn", "distance_Å": 3.79, "neighbours": 1, "spins": "opposed", "J_meV": -3.57}, {"pair": "Mn–Mn", "distance_Å": 4.84, "neighbours": 2, "spins": "parallel", "J_meV": -0.04}, {"pair": "Mn–Mn", "distance_Å": 5.12, "neighbours": 2, "spins": "parallel", "J_meV": -0.02}, {"pair": "Mn–Mn", "distance_Å": 5.82, "neighbours": 2, "spins": "opposed", "J_meV": -0.2}, {"pair": "Mn–Mn", "distance_Å": 6.05, "neighbours": 2, "spins": "opposed", "J_meV": -0.07}, {"pair": "Mn–Mn", "distance_Å": 6.15, "neighbours": 2, "spins": "opposed", "J_meV": 0.0}, {"pair": "Mn–Mn", "distance_Å": 6.37, "neighbours": 2, "spins": "opposed", "J_meV": 0.01}, {"pair": "Mn–Mn", "distance_Å": 6.92, "neighbours": 2, "spins": "parallel", "J_meV": -0.06}, {"pair": "Mn–Mn", "distance_Å": 7.02, "neighbours": 2, "spins": "parallel", "J_meV": -0.01}]}, "ground_state": {"method": "r²SCAN+U", "program": "dft", "energy_above_hull_meV_per_atom": 101, "magnetic_order": "antiferromagnetic"}, "notes_on_the_results": {"notes": ["They are fitted to E = −Σ J e·e over pairs of unit vectors, so a positive J favours parallel spins. There are 10 couplings, out to 7.0 Å, which take in those of longer bonds. The fit misses the energies by 0.00 meV per spin, where those energies span 4.9 meV per spin.", "All of one atom's couplings add up to: Mn +4.52 meV. In such a sum each counts as positive where it favours this order. In the model, parallel spins lie 4.8 meV per spin above this order, with the structure held.", "Cooled in UppASD, the model ends in another collinear order, 0.05 meV per spin below this order. That gain is 2.2% of the cooled state's energy. In that state the Mn–Mn pairs at 6.05 Å that are opposed in this order have a mean cosine of +1.00, and the Mn–Mn pairs at 6.92 Å that are parallel in this order have a mean cosine of −1.00.", "In a classical Monte Carlo (UppASD) the cooled state orders at 4.4 K, against 18 K in mean field. Since that state isn't the collinear order that was calculated, neither of its temperatures is given as a value. In one direction the order has next to no stiffness, so the Monte Carlo's figure depends much on the shape of the sample that was simulated, and isn't given as a value."]}, "run_times": {"this_property": ["r²SCAN+U single point, 17 runs (spin-polarised): from 15 s (12 atoms, 60 k-points) to 27 s (24 atoms, 30 k-points) on 4 vCPUs (AMD EPYC), summing to 5.7 min.", "r²SCAN+U single point, 3 runs (24 atoms, 36 k-points, spin-polarised): 9 to 12 s each on 16 vCPUs (AMD EPYC), summing to 32 s.", "UppASD, classical Heisenberg Monte Carlo temperature scan with the model's ground state (2 spins and 18 couplings per cell, supercells of some thousands of spins): 28 s on 16 vCPUs (AMD EPYC).", "Together these used 39 vCPU-minutes."]}}